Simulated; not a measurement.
{"formula": "Bi2NiRhO8", "space_group": "P2/m", "property": "magnetic ground state among collinear orders", "method": {"name": "r²SCAN+U (U = 2.4 eV on Ni)", "program": "dft", "known_error": "On oxides and halides with a U in our tests, it told rightly whether a magnet has a net moment or is an antiferromagnet in 158 of 184, missed measured ordered moments by 0.3 μB on average, and gave an order to 10 of 11 that really have none. Its competing phases and elements may have used any of our builds. Put on one zero, their energies agreed within 0.13 meV per atom in nine of ten, but about one magnetic run in fifty ended in another state."}, "notes": ["The moments are spins alone, and a site's is that within a sphere whose radius is about 0.4 of its atom's shortest bond. That holds only a third to three quarters of a 4d or 5d ion's spin.", "A label such as O2 counts that element's sites, in the structure's order.", "The values with spin–orbit coupling rest on a further run, with no atom moved and the spins started along c. All the others leave it out.", "The magnetic orders were compared without spin–orbit coupling, which is strong on Rh, and can change which is lowest."], "caution": "Some of these results are doubtful; see the notes after them.", "values": {"magnetic_order": "antiferromagnetic", "kind_of_order_is_decided_in_this_method": true, "net_moment_μB_per_formula_unit": 0.0, "site_moments_μB": {"Ni": [1.64, -1.64], "Rh": [0.51, -0.51], "O2": [0.09, -0.09], "O3": [0.05, -0.05]}, "with_spin_orbit": {"sizes_of_spin_moments_μB": {"Ni": 1.64, "Rh": 0.5}}, "without_it_on_the_same_k_points": {"sizes_of_spin_moments_μB": {"Ni": 1.64, "Rh": 0.51}}, "list_of_orders": [{"order": "the ground state's order (spins opposed in none of the Ni–Rh pairs at 3.30 Å and half of the Ni–Ni pairs at 4.68 Å)", "energy_meV_per_magnetic_atom": -13.6}, {"order": "spins opposed in half of the Ni–Rh pairs at 3.30 Å and half of the Ni–Ni pairs at 4.68 Å", "energy_meV_per_magnetic_atom": -9.5}, {"order": "spins opposed in none of the Ni–Rh pairs at 3.30 Å and all of the Ni–Ni pairs at 4.68 Å", "energy_meV_per_magnetic_atom": -8.2}, {"order": "spins opposed in all of the Ni–Rh pairs at 3.30 Å and half of the Ni–Ni pairs at 4.68 Å", "energy_meV_per_magnetic_atom": -8.0}, {"order": "parallel spins", "energy_meV_per_magnetic_atom": 0}, {"order": "Ni opposed to Rh (spins opposed in all of the Ni–Rh pairs at 3.30 Å and none of the Ni–Ni pairs at 4.68 Å)", "energy_meV_per_magnetic_atom": 9.2}]}, "structure": {"cell": {"a": 4.673, "b": 6.614, "c": 4.68, "beta": 90.5}, "sites": [["Bi", "2i", 0, 0.2458, 0], ["Ni", "1g", 0.5, 0, 0.5], ["Rh", "1h", 0.5, 0.5, 0.5], ["O", "2m", 0.2047, 0, 0.8001], ["O", "2n", 0.2104, 0.5, 0.7955], ["O", "4o", 0.3132, 0.2589, 0.3194]], "relaxed_in": "r²SCAN+U (U = 2.4 eV on Ni)", "starting_structure": "a calculated one from the Alexandria database"}, "ground_state": {"method": "r²SCAN+U", "program": "dft", "energy_above_hull_meV_per_atom": 73}, "notes_on_the_results": {"notes": ["By their coarse meshes of k-points, the list's energies can be several meV off.", "The crystal's structure is within 0.1 Å of space group Cmmm.", "Spins are parallel out to 3.31 Å, and opposed in half of the Ni–Ni pairs at 4.68 Å and in half of the Rh–Rh pairs at 4.68 Å. The spins form alternating (100) layers, 4.7 Å apart.", "This is the lowest state found from ten collinear starts. The list's distances and energies, per Ni or Rh atom, are from rougher runs with fewer k-points, on the structure relaxed from parallel spins. With the two compared states relaxed and with the full k-points, this state lies 14.7 meV per Ni or Rh atom below parallel spins. The list leaves out further states, from −3.8 up.", "The electrons with a U may settle in several states, and this is the lowest that a search found in this cell.", "The crystal comes out as a metal with its U, which suits insulators: a U favours moments, and an order of charges or orbitals that would open a gap can be missed."]}}